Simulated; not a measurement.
{"formula": "Ga3AlN4", "space_group": "Cm", "property": "quasiparticle band gap", "method": {"name": "G₀W₀ from r²SCAN, without phonons or spin–orbit coupling, but for the values that name the coupling", "program": "dft", "known_error": "In our tests on 44 semiconductors without heavy atoms, none an oxide, G₀W₀ from r²SCAN missed the measured band gap by 0.15 eV on average, and was more often too wide."}, "notes": ["For the gap with spin–orbit coupling, each band edge is moved as the coupling moves it in r²SCAN.", "Excitons absorb light below this gap: by some tens of meV in a covalent semiconductor, by up to several tenths of an eV in an oxide, and by 1 to 4 eV where molecular ions or separate groups, such as NO₂⁻ or VO₄³⁻, hold them.", "The DFT code gives the quasiparticle levels, and our own scripts extrapolate them in plane waves and k-points and interpolate them onto a denser mesh of k-points."], "structure": {"cell": {"a": 11.647, "b": 3.164, "c": 5.477, "beta": 118.05}, "sites": [["Ga", "2a", 0, 0, 0], ["Ga", "2a", 0.2487, 0, 0.5817], ["Ga", "2a", 0.498, 0, 0.4964], ["Al", "2a", 0.7482, 0, 0.0808], ["N", "2a", 0.1908, 0, 0.1837], ["N", "2a", 0.4379, 0, 0.7712], ["N", "2a", 0.6879, 0, 0.6937], ["N", "2a", 0.9332, 0, 0.2651]], "relaxed_in": "r²SCAN", "starting_structure": "an ordered model of a disordered alloy, made by putting other elements into a structure from the Materials Project or the Crystallography Open Database and relaxing it with the learned potential PET-OMat"}, "values": {"band_gap_eV": 4.09, "gap_type": "direct", "valence_top_at": "Γ", "conduction_bottom_at": "Γ", "least_direct_gap_eV": 4.09, "numerical_error_eV": 0.06, "quasiparticle_weight_at_valence_top": 0.79, "quasiparticle_weight_at_conduction_bottom": 0.82, "gap_between_the_same_states_in_r²SCAN_eV": 2.9, "gap_between_the_same_states_with_bare_exchange_eV": 10.7, "band_gap_with_spin_orbit_eV": 4.09, "least_direct_gap_with_spin_orbit_eV": 4.09}, "measured": ["Measured on AlGa3N4 (alloy, P63mc): band gap 3.95 eV (film, 106 nm, 300 K, spectroscopic ellipsometry).", "Measured on Al0.25Ga0.75N (alloy, amorphous): optical gap 4.1 eV (film, from transmission cutoff near 300 nm, UV-visible transmission)."], "ground_state": {"method": "r²SCAN", "program": "dft", "energy_above_hull_meV_per_atom": 4, "band_gap_eV": 2.9, "magnetic_order": "none"}, "notes_on_the_results": {"notes": ["On 72 k-points, with the screening and the empty bands cut off at 100 eV, G₀W₀'s gap is an unconverged 3.93 eV. Extrapolating the mesh, from 36 and 72 points, changes that by 0.00 eV. Extrapolating the basis, by runs with harder PAW files and cutoffs of up to 260 eV on a coarser mesh, and by a remainder that is fitted to higher cutoffs in small cells, changes it by +0.16 eV. The numerical error is about ±0.06 eV, mostly from the basis.", "Spin–orbit coupling changes r²SCAN's gap by under 0.02 eV."]}, "run_times": {"this_property": ["G₀W₀@r²SCAN quasiparticle energies with their ground state, 6 runs (8 atoms): from 7 s (6 k-points, 233 bands, 100 eV screening cutoff) to 52 s (6 k-points, 895 bands, 260 eV screening cutoff) on 4 vCPUs, summing to 2.7 min.", "r²SCAN single point with band energies (8 atoms, 120 k-points, bands at 31 k-points): 8 s on 4 vCPUs (Intel Xeon).", "r²SCAN+SOC single point with band energies (8 atoms, 120 k-points, with a search for the band edges over many further k-points): 11 s on 16 vCPUs (AMD EPYC).", "Together these used 14 vCPU-minutes."]}}